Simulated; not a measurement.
{"material": "amorphous B₂Ti₂O₇ on AlGaAs₂", "family": "amorphous insulators on silicon, germanium and other cubic channels", "design": {"channel": "AlGaAs2", "host": "B", "guest": "Ti", "share": 0.5, "nitrogen": 0}, "what": "one cell of amorphous B₂Ti₂O₇", "formula": "Ti20B20O70", "method": "Quenched from the melt with the learned potential PET-MAD, which also gave the vibrations, and relaxed with its cell in r²SCAN (our DFT code). The gap with vibrations is from one snapshot, so its difference from the gap at rest is noisy. A gap is at Γ. It passes over one filled level for every 20 anions, and up to as many empty ones that are spread over fewer than ten atoms. The optical permittivity is from r²SCAN in VASP.", "check_against_measurements": {"summary": "This method failed its check, against internal photoemission from one group on 12 channels and photoemission from seven groups on silicon. Between channels, a change in the insulator's conduction edge over the channel's valence edge was 0.68 eV off (root mean square), where 0.5 was allowed and predicting no change gives 0.70. A change of insulator was 0.69 eV off for electrons, against 0.64, and 0.87 for holes, against 0.92. Without silica, both were about twice as far off as predicting no change. Against internal photoemission, the conduction edges of insulators other than silica lay 0.5 eV too low on silicon, on average, and 0.5 eV too high on germanium. Barriers for holes were 0.7 eV too high on average, and Al₂O₃'s and HfO₂'s on silicon 0.9 to 2.3 eV too high. Nine of the alloy channels weren't compared, SiGe among them. The channel's gap, which the barrier for electrons subtracts, is unchecked, as are the density, the permittivity and the bonds.", "properties": {}}, "caveats": ["By our own rule, a cell is partly crystallised if its cations' strongest Bragg peak is over half a perfect crystal's. Glassy ones have 0.15 to 0.4 of it, and some lie between.", "The hybrid's gaps of these glasses can miss those of real films by about 2 eV either way. Silica's is 9.9 eV against a measured 8.9 (Afanas'ev and Stesmans, 2000)."], "quench_ps": 13.8, "partly_crystallised": false, "density_g_cm3": 2.234, "optical_permittivity_zz": 2.855, "gap_ev": {"r2scan": 3.73, "hse06": 4.983, "dielectric_dependent_pbe0": 6.767, "dielectric_dependent_pbe0_with_vibrations": 6.753}, "cations": {"B": {"anions_around": 3.0, "median_bond_angstrom": 1.366}, "Ti": {"anions_around": 4.8, "median_bond_angstrom": 1.845}}, "largest_force_left_ev_angstrom": 0.054, "structure_from_learned_potential": {"lattice_angstrom": [[11.945, 0.0, 0.0], [0.0, 11.945, 0.0], [0.0, 0.0, 11.945]], "sites_fractional": [["O", 0.9553, 0.858, 0.5349], ["Ti", 0.2812, 0.8013, 0.9643], ["O", 0.4287, 0.2346, 0.7452], ["O", 0.5974, 0.9388, 0.1263], ["O", 0.5326, 0.3819, 0.6003], ["Ti", 0.2942, 0.2223, 0.679], ["Ti", 0.8197, 0.9827, 0.2337], ["Ti", 0.5689, 0.8649, 0.9974], ["Ti", 0.6391, 0.077, 0.8618], ["O", 0.6878, 0.571, 0.6072], ["B", 0.1444, 0.3158, 0.902], ["O", 0.3415, 0.8497, 0.2975], ["O", 0.7798, 0.8415, 0.2261], ["O", 0.5736, 0.5225, 0.7948], ["O", 0.0775, 0.5851, 0.0048], ["O", 0.5659, 0.1074, 0.5235], ["B", 0.9233, 0.0781, 0.7006], ["O", 0.0252, 0.0859, 0.4829], ["O", 0.6938, 0.6228, 0.2466], ["O", 0.6492, 0.1612, 0.7253], ["B", 0.6768, 0.4982, 0.8392], ["B", 0.46, 0.856, 0.3163], ["B", 0.7339, 0.1699, 0.6446], ["O", 0.6948, 0.4733, 0.9488], ["O", 0.6775, 0.4262, 0.1391], ["O", 0.9348, 0.691, 0.0901], ["O", 0.6988, 0.0559, 0.2974], ["B", 0.4561, 0.4544, 0.344], ["O", 0.1972, 0.8568, 0.084], ["O", 0.0844, 0.0356, 0.8737], ["Ti", 0.5256, 0.2339, 0.6239], ["B", 0.0768, 0.1343, 0.8208], ["O", 0.4201, 0.855, 0.9707], ["O", 0.8552, 0.1681, 0.4052], ["O", 0.1686, 0.9278, 0.5659], ["Ti", 0.0626, 0.9368, 0.4589], ["O", 0.9341, 0.9935, 0.3429], ["B", 0.8183, 0.1461, 0.0313], ["O", 0.2008, 0.534, 0.5776], ["O", 0.2041, 0.4088, 0.8739], ["B", 0.7753, 0.5163, 0.6587], ["O", 0.2938, 0.6518, 0.9456], ["O", 0.5143, 0.4664, 0.0353], ["O", 0.2758, 0.4633, 0.0926], ["Ti", 0.962, 0.3425, 0.0936], ["B", 0.9705, 0.864, 0.6466], ["B", 0.1563, 0.439, 0.6226], ["B", 0.936, 0.0897, 0.411], ["O", 0.7598, 0.119, 0.936], ["O", 0.9558, 0.9661, 0.7088], ["O", 0.3946, 0.0389, 0.1674], ["Ti", 0.4278, 0.078, 0.4524], ["O", 0.5243, 0.771, 0.2858], ["B", 0.6289, 0.4576, 0.041], ["Ti", 0.3162, 0.5938, 0.5025], ["O", 0.9918, 0.8144, 0.9444], ["O", 0.8242, 0.1002, 0.6512], ["O", 0.2224, 0.348, 0.6396], ["O", 0.156, 0.2212, 0.8333], ["O", 0.3601, 0.9785, 0.5501], ["O", 0.9877, 0.1578, 0.7496], ["O", 0.7101, 0.2403, 0.56], ["O", 0.5255, 0.1684, 0.3353], ["Ti", 0.5414, 0.0665, 0.2153], ["B", 0.1096, 0.9213, 0.1258], ["O", 0.636, 0.9275, 0.8709], ["O", 0.9251, 0.4905, 0.0862], ["O", 0.9703, 0.3594, 0.4864], ["O", 0.0451, 0.4397, 0.6513], ["O", 0.8415, 0.0651, 0.1081], ["Ti", 0.5482, 0.5262, 0.6435], ["O", 0.5135, 0.1205, 0.9303], ["B", 0.9582, 0.4255, 0.5785], ["Ti", 0.6731, 0.1753, 0.4043], ["O", 0.2076, 0.8462, 0.8405], ["O", 0.4944, 0.9571, 0.3544], ["Ti", 0.2126, 0.5276, 0.9731], ["O", 0.8345, 0.4713, 0.3358], ["O", 0.5617, 0.4827, 0.3732], ["O", 0.3832, 0.2061, 0.5466], ["O", 0.7126, 0.3055, 0.3409], ["Ti", 0.8831, 0.3318, 0.3636], ["O", 0.3651, 0.4953, 0.4015], ["O", 0.4319, 0.6142, 0.5976], ["B", 0.9763, 0.7914, 0.0549], ["O", 0.135, 0.022, 0.1717], ["Ti", 0.6907, 0.4721, 0.284], ["O", 0.1605, 0.8748, 0.3462], ["O", 0.6243, 0.7348, 0.0476], ["O", 0.5685, 0.1746, 0.1107], ["O", 0.972, 0.3077, 0.2403], ["O", 0.4041, 0.2542, 0.0313], ["Ti", 0.2712, 0.0007, 0.2449], ["B", 0.2528, 0.8084, 0.3641], ["Ti", 0.4067, 0.3881, 0.1074], ["B", 0.4924, 0.1834, 0.0245], ["O", 0.0154, 0.7879, 0.7148], ["B", 0.2571, 0.9948, 0.597], ["O", 0.0778, 0.3137, 0.9951], ["O", 0.436, 0.3856, 0.254], ["O", 0.2915, 0.0863, 0.3614], ["O", 0.8529, 0.2534, 0.0412], ["O", 0.7713, 0.4926, 0.7717], ["Ti", 0.6546, 0.7539, 0.199], ["B", 0.9766, 0.5878, 0.0597], ["O", 0.2632, 0.7201, 0.43], ["O", 0.8597, 0.4809, 0.5936], ["Ti", 0.0625, 0.8842, 0.831], ["O", 0.003, 0.8761, 0.1304], ["O", 0.2359, 0.0798, 0.6701]]}, "structure_after_r2scan": {"lattice_angstrom": [[11.743, 0.11, 0.402], [0.11, 11.867, -0.043], [0.402, -0.043, 12.249]], "sites_fractional": [["O", 0.9391, 0.8761, 0.5574], ["Ti", 0.2769, 0.8015, 0.9593], ["O", 0.4288, 0.219, 0.7415], ["O", 0.5898, 0.9326, 0.12], ["O", 0.5266, 0.3769, 0.6043], ["Ti", 0.292, 0.2208, 0.6831], ["Ti", 0.8326, 0.9751, 0.2193], ["Ti", 0.5643, 0.8683, 0.9906], ["Ti", 0.6507, 0.0851, 0.8571], ["O", 0.6751, 0.5642, 0.6213], ["B", 0.168, 0.3155, 0.9073], ["O", 0.3385, 0.8502, 0.3019], ["O", 0.777, 0.8404, 0.2038], ["O", 0.5608, 0.4977, 0.8073], ["O", 0.0792, 0.5862, 0.9882], ["O", 0.5706, 0.1004, 0.5131], ["B", 0.9327, 0.1038, 0.7092], ["O", 0.0268, 0.0853, 0.459], ["O", 0.6964, 0.618, 0.2175], ["O", 0.6571, 0.1546, 0.7157], ["B", 0.6675, 0.4707, 0.8394], ["B", 0.4602, 0.8532, 0.3116], ["B", 0.7437, 0.1796, 0.6358], ["O", 0.6917, 0.447, 0.9444], ["O", 0.6855, 0.41, 0.1337], ["O", 0.9422, 0.6917, 0.0966], ["O", 0.7044, 0.054, 0.2829], ["B", 0.4534, 0.4606, 0.3516], ["O", 0.1891, 0.843, 0.0845], ["O", 0.0777, 0.0464, 0.8854], ["Ti", 0.5288, 0.2253, 0.6181], ["B", 0.0831, 0.1423, 0.8292], ["O", 0.4132, 0.8647, 0.966], ["O", 0.8535, 0.165, 0.393], ["O", 0.1595, 0.9346, 0.5653], ["Ti", 0.054, 0.9324, 0.4658], ["O", 0.9242, 0.9805, 0.3428], ["B", 0.8301, 0.1397, 0.0183], ["O", 0.1854, 0.5372, 0.5876], ["O", 0.2347, 0.4044, 0.8784], ["B", 0.7635, 0.4987, 0.6566], ["O", 0.3052, 0.6525, 0.9375], ["O", 0.52, 0.4824, 0.0571], ["O", 0.2712, 0.4797, 0.0974], ["Ti", 0.9652, 0.3409, 0.0864], ["B", 0.9584, 0.884, 0.6645], ["B", 0.1477, 0.4344, 0.6234], ["B", 0.9338, 0.0826, 0.3976], ["O", 0.7767, 0.1152, 0.9237], ["O", 0.9474, 0.9884, 0.7249], ["O", 0.3959, 0.0454, 0.1721], ["Ti", 0.428, 0.0775, 0.4508], ["O", 0.5238, 0.7658, 0.2752], ["B", 0.6335, 0.4484, 0.0448], ["Ti", 0.312, 0.5977, 0.5238], ["O", 0.9711, 0.8313, 0.9587], ["O", 0.8524, 0.1431, 0.6446], ["O", 0.224, 0.3526, 0.6482], ["O", 0.1723, 0.2211, 0.8381], ["O", 0.3572, 0.9763, 0.5468], ["O", 0.0022, 0.1753, 0.7585], ["O", 0.7061, 0.2393, 0.5516], ["O", 0.5247, 0.166, 0.3337], ["Ti", 0.5478, 0.0655, 0.2132], ["B", 0.1091, 0.9143, 0.1376], ["O", 0.6364, 0.9366, 0.8696], ["O", 0.928, 0.4915, 0.0829], ["O", 0.9709, 0.3572, 0.4672], ["O", 0.0327, 0.4196, 0.6374], ["O", 0.8459, 0.059, 0.0943], ["Ti", 0.5341, 0.5165, 0.662], ["O", 0.5285, 0.1453, 0.9317], ["B", 0.9514, 0.4145, 0.5638], ["Ti", 0.6762, 0.1714, 0.3945], ["O", 0.1953, 0.8476, 0.8471], ["O", 0.4964, 0.9535, 0.3474], ["Ti", 0.2222, 0.5294, 0.9712], ["O", 0.834, 0.4723, 0.3259], ["O", 0.5628, 0.4877, 0.3635], ["O", 0.3849, 0.2036, 0.5485], ["O", 0.7118, 0.305, 0.3356], ["Ti", 0.8817, 0.3311, 0.3537], ["O", 0.3684, 0.4964, 0.4269], ["O", 0.4175, 0.61, 0.624], ["B", 0.9695, 0.7974, 0.0642], ["O", 0.1388, 0.0112, 0.186], ["Ti", 0.6935, 0.473, 0.2708], ["O", 0.1498, 0.8556, 0.3579], ["O", 0.6226, 0.7355, 0.0316], ["O", 0.579, 0.1723, 0.1112], ["O", 0.971, 0.3019, 0.2272], ["O", 0.4148, 0.2681, 0.05], ["Ti", 0.2756, 0.0037, 0.2548], ["B", 0.2521, 0.804, 0.374], ["Ti", 0.404, 0.4044, 0.1201], ["B", 0.5051, 0.1958, 0.032], ["O", 0.0003, 0.8055, 0.7298], ["B", 0.2507, 0.9965, 0.595], ["O", 0.0982, 0.3185, 0.001], ["O", 0.4213, 0.3991, 0.2638], ["O", 0.2898, 0.0873, 0.3705], ["O", 0.8681, 0.2465, 0.0275], ["O", 0.76, 0.4614, 0.7631], ["Ti", 0.6527, 0.7524, 0.1777], ["B", 0.9809, 0.5888, 0.0552], ["O", 0.2766, 0.7256, 0.4459], ["O", 0.8481, 0.4679, 0.5826], ["Ti", 0.0493, 0.8957, 0.8442], ["O", 0.9958, 0.8802, 0.142], ["O", 0.2286, 0.0806, 0.6707]]}, "run_times": ["r²SCAN and HSE06 on the channel's crystal in our DFT code (8 atoms): 41 s on 16 vCPUs (AMD EPYC).", "melt, quench and vibrations of the glass with PET-MAD, 6 runs (110 atoms): 1,914 to 2,860 s each on 4 vCPUs (AMD EPYC).", "r²SCAN relaxation of the glass in our DFT code, 6 runs (110 atoms): 242 to 987 s each on 16 vCPUs (AMD EPYC, Intel Xeon).", "levels of the glass in our DFT code, once with HSE06 and twice with dielectric-dependent PBE0, 6 runs (110 atoms): 272 to 730 s each on 16 vCPUs (AMD EPYC, Intel Xeon).", "melt and quench of the insulator on the channel with PET-MAD, 10 runs (243 atoms): 1,064 to 1,293 s each on 16 vCPUs (AMD EPYC).", "r²SCAN relaxation of the stack in our DFT code, 10 runs (243 atoms): 284 to 983 s each on 16 vCPUs (Intel Xeon)."]}